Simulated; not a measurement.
{"formula": "BaLaCuO3", "space_group": "Cmcm", "property": "dielectric response", "method": {"name": "r²SCAN perturbation theory, at 0 K", "program": "dft"}, "notes": ["Our six compounds of Cu had electronic permittivities 15 to 38% too high.", "The indices and the reflectance, at normal incidence, hold well below the gap and above the vibrations, and the polarisability is by Clausius and Mossotti's relation. A single permittivity is a mean over directions, and the single index and the reflectance follow from the mean electronic permittivity. The principal indices are listed lowest first, and the birefringence is their spread.", "Tensors have x along a and y in the plane of a and b, and a Born tensor is that of the atom at its site's listed position, with a row for each direction of the field. An element's sites are numbered in the structure's order.", "The listed frequencies are harmonic, at Γ and transverse, with each degenerate set given once, and a negative one is imaginary. Stability away from Γ wasn't calculated.", "The remaining notes are on the crystal's structure and ground state.", "r²SCAN binds monovalent Cu in oxides too weakly against divalent Cu and the metal, by about 0.1 eV for each Cu atom in our test against measurement. So it makes Cu₂O unstable against CuO and Cu, though the real one is stable.", "r²SCAN puts Cu's and Ag's filled d levels too high, so such a compound's gap is typically 0.8 to 1.5 eV too narrow, and can close."], "caution": "Some of these results are doubtful; see the notes after them.", "structure": {"cell": {"a": 3.969, "b": 13.533, "c": 8.491}, "sites": [["Ba", "4c", 0, 0.3051, 0.25], ["La", "4a", 0, 0, 0], ["Cu", "4c", 0, 0.6123, 0.25], ["O", "4c", 0, 0.9215, 0.25], ["O", "8f", 0, 0.3862, 0.5395]], "relaxed_in": "r²SCAN", "starting_structure": "a calculated one from the Alexandria database"}, "values": {"static_permittivity": null, "electronic_permittivity": 4.26, "ionic_permittivity": null, "refractive_index": 2.06, "principal_refractive_indices": [2.001, 2.059, 2.132], "birefringence": 0.131, "reflectance_below_the_gap": 0.121, "electronic_polarisability_Å3_per_formula_unit": 14.2, "static_permittivity_tensor": null, "electronic_permittivity_tensor": [[4.54, 0, 0], [0, 4.0, 0], [0, 0, 4.24]], "born_charges_e": [{"site": "Ba", "mean": 2.75, "tensor": [[2.74, 0, 0], [0, 2.82, 0], [0, 0, 2.69]]}, {"site": "La", "mean": 4.01, "tensor": [[4.53, 0, 0], [0, 3.14, -0.23], [0, -0.12, 4.37]]}, {"site": "Cu", "mean": 0.25, "tensor": [[-0.56, 0, 0], [0, -0.17, 0], [0, 0, 1.48]]}, {"site": "O1", "mean": -2.88, "tensor": [[-2.64, 0, 0], [0, -2.64, 0], [0, 0, -3.35]]}, {"site": "O2", "mean": -2.07, "tensor": [[-2.03, 0, 0], [0, -1.58, 0], [0, 0.08, -2.6]]}], "infrared_active_frequencies_cm-1": [-17, 96, 106, 120, 130, 152, 158, 188, 191, 238, 251, 283, 320, 321, 639, 643], "permittivity_that_each_adds": null, "other_optical_frequencies_cm-1": [77, 77, 86, 105, 125, 135, 135, 175, 223, 272, 286, 290, 291, 386, 474, 610, 658], "highest_polar_longitudinal_frequency_cm-1": 710}, "ground_state": {"method": "r²SCAN", "program": "dft", "energy_above_hull_meV_per_atom": 41, "magnetic_order": "none"}, "notes_on_the_results": {"notes": ["The static permittivity is too unsure to count as a result. A polar vibration, at 17i cm⁻¹, is too near zero to tell whether the crystal would distort, since for such a vibration a real frequency under 20 cm⁻¹ can't be told from an imaginary one. From the electrons and the real vibrations alone, the static permittivity would be 16.9 along a, 9.88 along b and 13.3 along c, with a mean of 13.4. That leaves out a polar vibration that came out imaginary or at zero, so a real crystal's value may be far higher for a field along that vibration's dipole.", "The lowest optical vibration's kinetic energy is 48% La, 26% Ba and 21% O, and the highest one's 72% O and 28% Cu.", "By site, the lowest vibration's kinetic energy is 48% La, 26% Ba and 21% O2.", "The structure's symmetry forbids piezoelectricity."], "on_the_method": {"known_error": "In our tests against measurements, in r²SCAN, electronic permittivities under 5, in transition metals' compounds, were typically 10% off (4 crystals)."}}, "run_times": {"this_property": ["r²SCAN DFPT Γ-point phonons, permittivity and Born charges with their ground state (12 atoms, 80 k-points, further k-points of its own for the field's response): 33 s on 16 vCPUs (Intel Xeon)."]}}